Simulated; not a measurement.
{"formula": "(H3O)LiSO4", "space_group": "Pna2_1", "property": "Seebeck coefficient against doping and temperature", "of": {"carriers": "holes"}, "method": {"name": "Boltzmann equation at a constant relaxation time, on r²SCAN's bands with spin–orbit coupling", "program": "The DFT code and BoltzTraP2 26.3.1", "known_error": "In our only tests with gaps over 1 eV in r²SCAN, on three oxides and TiCoSb, whose gaps reach 2.2 eV, it fell short of all 14 measured coefficients, typically by a third. Our checks add no k-points between the lines that a note describes, so a value can occasionally be off by several times what they show, above all where many bands cross near an edge, as in a supercell."}, "notes": ["Each mass is that of one parabolic band with as many holes and the same conductivity or Seebeck coefficient.", "While one sign of carrier conducts, the coefficient depends on how the relaxation time changes with energy, and not on its length. The second set of values has scattering in proportion to the density of states, which in doped crystals missed measurements by more, nearly always falling short, and sometimes had the wrong sign.", "Doping only moves the Fermi level in the static crystal's bands, which is crude at 10²¹ per cm³. Phonon drag and polarons are left out, and whether the crystal can be so doped or so heated isn't calculated.", "The remaining notes are on the crystal's structure and ground state.", "The gap in r²SCAN is typically 20 to 30% too narrow, by our tests."], "caution": "Some of these results are doubtful; see the notes after them.", "structure": {"cell": {"a": 8.425, "b": 8.345, "c": 5.622}, "sites": [["Li", "4a", 0.1989, 0.0825, 0], ["H", "4a", 0.01, 0.1793, 0.4846], ["H", "4a", 0.0926, 0.6471, 0.923], ["H", "4a", 0.1003, 0.3388, 0.3594], ["S", "4a", 0.1891, 0.9361, 0.5024], ["O", "4a", 0.0133, 0.2995, 0.4678], ["O", "4a", 0.0221, 0.9887, 0.5301], ["O", "4a", 0.1984, 0.7753, 0.4032], ["O", "4a", 0.2319, 0.554, 0.8396], ["O", "4a", 0.2322, 0.4427, 0.2392]], "relaxed_in": "r²SCAN", "starting_structure": "a calculated one from the Materials Cloud three-dimensional crystals database, as copied in the data set Massive Atomic Diversity"}, "values": {"net_doping_per_cm3": [1e+18, 1e+19, 1e+20, 1e+21], "seebeck_coefficient_microvolt_per_K": {"300 K": [767, 568, 370, 175], "600 K": [827, 629, 430, 232], "900 K": [860, 662, 463, 264]}, "seebeck_coefficient_with_scattering_by_density_of_states_microvolt_per_K": {"300 K": [728, 530, 333, 148], "600 K": [796, 598, 399, 201], "900 K": [833, 635, 436, 237]}, "seebeck_coefficient_by_axis_microvolt_per_K": {"a": {"300 K": [713, 515, 318, 146], "600 K": [881, 683, 486, 300], "900 K": [930, 731, 533, 337]}, "b": {"300 K": [784, 586, 392, 239], "600 K": [913, 715, 517, 321], "900 K": [928, 729, 531, 331]}, "c": {"300 K": [769, 570, 372, 173], "600 K": [815, 617, 418, 218], "900 K": [844, 645, 447, 247]}}, "conductivity_over_relaxation_time_1e18_per_ohm_m_s": {"300 K": [0.0028, 0.028, 0.27, 2.5], "600 K": [0.0016, 0.016, 0.16, 1.5], "900 K": [0.0011, 0.011, 0.1, 0.99]}, "conductivity_over_relaxation_time_by_axis_1e18_per_ohm_m_s": {"a": {"300 K": [0.0004, 0.004, 0.038, 0.26], "600 K": [0.00024, 0.0024, 0.024, 0.23], "900 K": [0.00021, 0.0021, 0.021, 0.21]}, "b": {"300 K": [0.00042, 0.0042, 0.041, 0.35], "600 K": [0.00043, 0.0043, 0.043, 0.43], "900 K": [0.0004, 0.004, 0.04, 0.4]}, "c": {"300 K": [0.0075, 0.075, 0.74, 6.9], "600 K": [0.0042, 0.042, 0.42, 3.9], "900 K": [0.0026, 0.025, 0.25, 2.4]}}, "fermi_level_below_the_valence_band_top_eV": {"300 K": [-0.17, -0.12, -0.05, 0.01], "600 K": [-0.41, -0.29, -0.17, -0.05], "900 K": [-0.67, -0.49, -0.31, -0.12]}, "conductivity_mass_in_electron_masses": {"300 K": [10, 10, 10, 11], "600 K": [17, 17, 17, 19], "900 K": [27, 27, 27, 28]}, "seebeck_mass_in_electron_masses": {"300 K": [8.3, 8.3, 8.3, 7.7], "600 K": [6.6, 6.6, 6.6, 6.3], "900 K": [5.7, 5.7, 5.7, 5.5]}, "highest_power_factor_over_relaxation_time_1e10_W_per_m_K2_s": {"300 K": 7.6, "600 K": 8.1, "900 K": 6.9}, "doping_at_that_power_factor_per_cm3": {"300 K": 9e+20, "600 K": 1e+21, "900 K": 1e+21}, "seebeck_coefficient_at_that_power_factor_microvolt_per_K": {"300 K": 185, "600 K": 232, "900 K": 264}, "gap_of_these_bands_eV": 6.46}, "ground_state": {"method": "r²SCAN", "program": "dft", "energy_above_hull_meV_per_atom": 10, "magnetic_order": "none"}, "notes_on_the_results": {"notes": ["The holes are so heavy that they may hop rather than move in bands, which the calculation assumes.", "The bands have a gap of 6.46 eV, against a gap of 6.46 eV without spin–orbit coupling.", "Within 0.3 eV of their top, the valence bands have maxima at Γ (one valley), at the zone-boundary point k = (0, 0.5, 0) (one valley, 0.03 eV lower), at Γ (one valley, 0.10 eV lower), at the zone-boundary point k = (0.5, 0, 0) (one valley, 0.12 eV lower) and further off at other points. Here k is in the reciprocal axes of the conventional cell. Valleys with a barrier of under 15 meV between them count as one. Where two bands cross, the interpolation can make the crossing look like a valley.", "The sums count the calculated bands' states within 1.2 eV of the band edges, with BoltzTraP2's limit on the Fermi function's argument (fd._FD_XMAX) set to 60. For the second set, our script finds the mean squared velocity at each energy in bins of 0.005 meV, on up to eight randomly shifted k-meshes.", "BoltzTraP2 interpolated the bands from 223 k-points that symmetry leaves distinct, and misses further points near the edges by about 1 meV. The crystal's lattice planes lie up to 8.4 Å apart, so each k-point near a band edge was put on a line of 12 across the zone, at right angles to those planes. As a check, the sums were repeated with lines of half as many, and with a Fourier series that is smoother from one line to the next, each time with other random shifts. That changes the given tables of Seebeck coefficients and conductivities by 2% or less, with a coefficient's size taken as at least 86 μV/K and at most 500.", "The values without an axis are for grains of all orientations side by side. It can conduct under 5% as well along a as it does at best, so the coefficient there is of little use.", "The highest power factor is sought among the dopings of 10¹⁷ to 10²¹ per cm³ that give the coefficient the carriers' own sign, and leave the Fermi level within 0.5 eV of the gap. At 600 and 900 K it is still rising at one of those limits."]}, "run_times": {"this_property": ["r²SCAN+SOC single point with band energies, 3 runs (40 atoms, 24 k-points): from 19 s (bands at 4 k-points) to 59 s (bands at 57 k-points) on 16 vCPUs (AMD EPYC), summing to 2.0 min.", "r²SCAN+SOC single point with band energies (40 atoms, 24 k-points, bands at 162 k-points): 9.6 min on 16 vCPUs (Intel Xeon).", "BoltzTraP2, band interpolation and Boltzmann transport, 3 runs (40 atoms, 28 bands): from 35 s (223 irreducible k-points) to 68 s (126 irreducible k-points) on 4 vCPUs, summing to 2.9 min.", "BoltzTraP2, band interpolation and search for valleys (40 atoms, 28 bands, 67 irreducible k-points): 3 s on 4 vCPUs (Intel Xeon).", "Together these used 3.3 vCPU-hours."]}}